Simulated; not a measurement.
{"property": "capture of carriers at a defect's level", "host": "diamond", "formula": "C", "space_group": "Fd-3m", "defect": "Mg on a site of C next to an interstitial C", "symbol": "Mg_C–C_i", "level": "(-1/-2)", "series": ["Capture at the levels of Mg_C–C_i in diamond", "Capture at the (-1/-2) level of Mg_C in diamond, alone and with a neighbouring defect", "Capture at the (-1/-2) level of C_i in diamond, alone and with a neighbouring defect"], "method": "Every value is calculated by DFT, and not measured, in our plane-wave PAW DFT code. Each is under its method's name: the screened hybrid HSE06; DD-r²SCAN, which is r²SCAN with a share of 1/ε∞ = 0.173 of unscreened exact exchange; the middle-range hybrid HISS; or plain r²SCAN, whose gap is too narrow. The cell has 216 sites, on r²SCAN's lattice, with a shifted 2×2×2 k-mesh and smooth cutoffs centred on 390 eV (HSE06, DD-r²SCAN, HISS and r²SCAN). Each charge's start came from a search of many sites, shapes and spins in r²SCAN and HSE06, on an earlier build. HSE06 relaxed those starts. To find two states that a downhill path joins, one charge's structure is then given the other charge and relaxed. Each method relaxed both states at those spins, and followed each along the line through the minima, with closed shells kept unpolarised. Lower electronic states were searched for at both minima's structures, and not at the other points. The points take a looser SCF tolerance than the default, which moved a test's energy by under 0.2 meV. Where the carrier leaves its orbital on the defect, the difference of the two curves is extended as a straight line. Levels have Kumagai and Oba's correction (Phys. Rev. B 89, 195205), and count from that method's own band edges. Cross-sections follow Alkauskas, Yan and Van de Walle (Phys. Rev. B 90, 075202), on each method's anharmonic curves. All take HSE06's electron–phonon coupling with the bands within 26 meV of the edge, uncorrected for the cell's charge, and a point charge's Sommerfeld factor at HSE06's harmonic mean mass. That analysis is by our own code. There is no spin–orbit coupling, dispersion term, vibrational entropy or narrowing of the gap by vibrations.", "lab_check": {"result": "This kind missed most of the marks that were set before it was compared with measurements. Only its levels passed. The figures are HSE06's, mostly for Si, Ge and GaN, and no gate oxide or silicon nitride was checked.", "levels": "Passed in HSE06 and DD-r²SCAN, and missed in the other two. 55 of 57 were found, and missed by 0.13 eV on average (10% of the gap), and by up to 0.67. DD-r²SCAN's missed by 0.13, HISS's by 0.18 and r²SCAN's by 0.28. Differences within a host missed by 0.14 eV, which is 90% of their mean size, though those over 0.2 eV had the right sign in 93% of pairs. The only three in oxides (Ga₂O₃ and ZnO) were all about 0.4 eV too shallow (34 to 71% of their depth). HSE06's gaps of GaN and AlN are 8% too narrow, and the other hybrids' 5 to 16% too wide. Oxides' gaps may be further off.", "relaxation_energies": "Missed. 20 were too large by 0.17 eV on average (53% of the measured mean), as an offset and not a factor, and the other hybrids' were larger still. In GaN about 0.07 eV of that comes from how the measured ones are defined. Changes within a host were good to 28%, and those over 0.1 eV had the right sign in 96% of pairs. Ten phonon energies were 37% too low, largely as they leave out the ions beyond the cell.", "light": "Missed. All 16 energies were too low, by 0.45 eV on average (17%; DD-r²SCAN's missed by 12% and HISS's by 11%) and by up to 1.3 in ZnO, though changes over 0.2 eV within a host all had the right sign. Ten widths in GaN were within 11% on average, but their order was unreliable.", "cross_sections": "Missed badly. 30 of 44 got a value. The 16 that release under three times their relaxation energy were off by a median factor of 10, and by up to 10⁵. The other 14 were off by a median factor of about 6,000, and by up to 10¹⁰ or more, nearly all too low, as were all 7 at attractive centres.", "barriers": "Missed. The cross-sections' own had a value for only 11, which missed by 0.02 eV on average, or as much as their size. Of the 16 classical barriers on the curves, 8 were under 0.1 eV, and the rest were 0.12 to 2.3 eV. So a high barrier or a small cross-section here doesn't show that the real capture is slow."}, "known_error": "A random sample, of 69 levels of 25 defects, was repeated in HSE06 in a cell about twice as large, at one k-point. In gaps over 2 eV the levels moved by 0.3% of the gap on average, the relaxation energies by 1.5% of their mean and the barriers by 5% of theirs. In narrower gaps those were 1.3%, 7% and 27%, the last mostly in a few cases. Cross-sections typically moved under twofold, but at worst by over 10⁵ (in Ge). By the later, fuller set of those repeats, about one in nine distances between the minima, and one in seven Huang–Rhys factors, moved by 10% or more. Searching 26 crossings in all coordinates changed their barriers by about 20% of their mean, and lowered 5 by over 0.1 eV. In a small cell, VASP's HSE06 repeated 172 sums of the two relaxation energies to 0.3% of their mean in the wider gaps, and to 0.5% in the narrower. In one more it ended in another electronic state, and was 55% higher. A barrier that rests on an extended curve is rough. Searching 61 defects again, with three times the random moves, found a lower state at 7 of their 183 stable charges (4%).", "definitions": "Q is the mass-weighted distance along the straight line from the higher charge's minimum (x = 0) to the lower's (x = 1). A charge's relaxation energy is its energy at the other's structure above its own minimum. Its phonon energy is from the cell's curvature along Q about that minimum, and its Huang–Rhys factor counts the phonons in its relaxation. A barrier on the curves is the least classical energy at which the two states meet, with the carrier at its band's edge. Tunnelling or a crossing off the line can make a real activation energy far lower, and a repulsive centre's field adds to it. Marcus's is (released − λ)²/4λ, for the mean relaxation energy λ, where the two are within twofold. A capture is inverted if it releases more than the final charge's relaxation energy. Light's energies are vertical ones, between the level and that band's edge. They're given where they lie in the gap and both charges keep the carrier on the defect, and don't show that it glows. A width is at half height, for a Gaussian. It takes one vibration along the line for all those in the cell, and so is narrower than they would give wherever soft and stiff ones both take part. A cross-section is for direct capture by many phonons alone, into one final structure, and is the coefficient over √(3kT/m), with the density-of-states mass. It leaves out capture through excited or hydrogen-like states, other vibrations, Auger capture and light, so a real one can be far larger. The carrier is taken to be in its band, though many oxides trap holes by themselves. A host's atom between the sites, with an empty site beside it, has sometimes just swung aside by about 1 Å, with its bonds whole. A small v is a vacancy.", "band_gap_eV": {"HSE06": 5.29, "DD-r²SCAN": 5.59, "HISS": 6.02, "r²SCAN": 4.36}, "level_above_valence_band_eV": {"HSE06": 4.48, "DD-r²SCAN": 4.72, "HISS": 5.02, "r²SCAN": 3.96}, "distance_between_the_minima_u½Å": {"HSE06": 0.32, "DD-r²SCAN": 0.32, "HISS": 0.32, "r²SCAN": 0.31}, "longest_move_of_an_atom_Å": {"HSE06": 0.03, "DD-r²SCAN": 0.03, "HISS": 0.03, "r²SCAN": 0.03}, "states": [{"charge": -1, "net_spin_μB": 1, "structure_in_HSE06": "One Mg lies 0.33 Å from a 4-fold site of C, with 11 C at 1.88 to 2.58 Å. One C lies 0.71 Å from a 4-fold site of C, with 4 C at 1.33 to 1.51 Å. Those two atoms are 3.41 Å apart. Of the host's other atoms, these have drawn apart: C–C from 1.54 to 2.22 Å and C–C from 1.54 to 2.22 Å.", "relaxation_energy_eV": {"HSE06": 0.08, "DD-r²SCAN": 0.08, "HISS": 0.08, "r²SCAN": 0.08}, "phonon_energy_meV": {"HSE06": 80, "DD-r²SCAN": 81, "HISS": 82, "r²SCAN": 81}, "Huang_Rhys_factor": {"HSE06": 0.98, "DD-r²SCAN": 1.0, "HISS": 1.0, "r²SCAN": 0.95}}, {"charge": -2, "net_spin_μB": 0, "structure_in_HSE06": "One Mg lies 0.35 Å from a 4-fold site of C, with 11 C at 1.90 to 2.60 Å. One C lies 0.70 Å from a 4-fold site of C, with 4 C at 1.33 to 1.52 Å. Those two atoms are 3.40 Å apart. Of the host's other atoms, these have drawn apart: C–C from 1.54 to 2.24 Å and C–C from 1.54 to 2.23 Å.", "relaxation_energy_eV": {"HSE06": 0.08, "DD-r²SCAN": 0.08, "HISS": 0.08, "r²SCAN": 0.07}, "phonon_energy_meV": {"HSE06": 79, "DD-r²SCAN": 81, "HISS": 81, "r²SCAN": 80}, "Huang_Rhys_factor": {"HSE06": 0.96, "DD-r²SCAN": 0.98, "HISS": 0.98, "r²SCAN": 0.93}}], "electron_capture": {"reaction": "Mg_C–C_i(-1) + e⁻ → Mg_C–C_i(-2)", "centre": "repulsive", "energy_released_eV": {"HSE06": 0.81, "DD-r²SCAN": 0.87, "HISS": 1.0, "r²SCAN": 0.4}, "barrier_on_the_curves_eV": {"DD-r²SCAN": "over 2.5", "HISS": "over 2.5"}, "Marcus's_barrier_eV": {"HSE06": 1.76, "DD-r²SCAN": 1.94, "HISS": "over 2.5", "r²SCAN": 0.35}, "emitted_light_eV": {"HSE06": 0.74, "DD-r²SCAN": 0.79, "HISS": 0.92, "r²SCAN": 0.33}, "its_width_at_0_K_eV": {"HSE06": 0.18, "DD-r²SCAN": 0.19, "HISS": 0.19, "r²SCAN": 0.18}, "absorbed_light_that_frees_the_carrier_eV": {"HSE06": 0.89, "DD-r²SCAN": 0.95, "HISS": 1.08, "r²SCAN": 0.48}, "doubts_on_the_cross_section": "In HSE06 the capture releases over three times its relaxation energy, where one vibration gives far too little, and other routes usually take over.", "direct_multiphonon_cross_section_at_300_K_cm²": {"HSE06": "under 1e-24", "DD-r²SCAN": "under 1e-24", "HISS": "under 1e-24", "r²SCAN": 4.1e-21}, "in_HSE06": {"coupling_eV_per_u½Å": 0.016, "coupling_taken_at": "Mg_C–C_i(-2)", "Sommerfeld_factor_at_300_K": 0.00065}}, "hole_capture": {"reaction": "Mg_C–C_i(-2) + h⁺ → Mg_C–C_i(-1)", "centre": "attractive", "energy_released_eV": {"HSE06": 4.48, "DD-r²SCAN": 4.72, "HISS": 5.02, "r²SCAN": 3.96}, "barrier_on_the_curves_eV": {"HSE06": "over 2.5", "DD-r²SCAN": "over 2.5", "HISS": "over 2.5", "r²SCAN": "over 2.5"}, "Marcus's_barrier_eV": {"HSE06": "over 2.5", "DD-r²SCAN": "over 2.5", "HISS": "over 2.5", "r²SCAN": "over 2.5"}, "emitted_light_eV": {"HSE06": 4.4, "DD-r²SCAN": 4.63, "HISS": 4.94, "r²SCAN": 3.88}, "its_width_at_0_K_eV": {"HSE06": 0.19, "DD-r²SCAN": 0.19, "HISS": 0.19, "r²SCAN": 0.19}, "absorbed_light_that_frees_the_carrier_eV": {"HSE06": 4.56, "DD-r²SCAN": 4.79, "HISS": 5.1, "r²SCAN": 4.03}, "doubts_on_the_cross_section": "In HSE06 the capture releases over three times its relaxation energy, where one vibration gives far too little, and other routes usually take over. An attractive centre often captures much faster through its hydrogen-like states.", "direct_multiphonon_cross_section_at_300_K_cm²": {"HSE06": "under 1e-24", "DD-r²SCAN": "under 1e-24", "HISS": "under 1e-24", "r²SCAN": "under 1e-24"}, "in_HSE06": {"coupling_eV_per_u½Å": 0.018, "coupling_taken_at": "Mg_C–C_i(-1)", "Sommerfeld_factor_at_300_K": 32.0}}, "agreement_between_methods": {"the_level_lies": {"in the gap's upper half": "HSE06, DD-r²SCAN, HISS and r²SCAN"}, "the_lower_barrier_on_the_curves_is": {"the electron's": "HSE06 and r²SCAN", "neither, within 0.05 eV or both too high": "DD-r²SCAN and HISS"}, "the_electron's_capture_is": {"inverted": "HSE06, DD-r²SCAN, HISS and r²SCAN"}, "the_hole's_capture_is": {"inverted": "HSE06, DD-r²SCAN, HISS and r²SCAN"}, "range_of_λ_among_the_hybrids_as_percent_of_its_mean": 4}, "atoms_in_HSE06": {"orbital_that_takes_the_carrier": "By Löwdin's projections at x = 0.5 and one k-point, which can make like atoms differ, it has 65% on C2 (mostly p), and 5% on the half of the atoms that is furthest from the defect.", "bonds_and_near_distances_that_change_most_Å_from_-1_to_-2": ["C12–Mg1 2.575 → 2.596", "C11–Mg1 2.575 → 2.596", "C9–C2 1.413 → 1.395", "C6–Mg1 1.884 → 1.901", "C9–Mg1 2.305 → 2.290", "C10–C13 1.513 → 1.502"], "columns": "atom | place at x = 0, in Å from the defect's middle | move to x = 1, in Å | moments at x = 0 and 1, in μB", "nearest_atoms": ["C1 | -1.11 1.11 -0.65 | -0.01 0.01 0.00 | 0.05 0.00", "Mg1 | 1.11 -1.11 0.65 | -0.02 0.02 0.01 | 0.00 0.00", "C2 | -1.40 1.41 0.62 | 0.00 0.00 0.00 | 0.47 0.00", "C3 | -2.29 0.41 -1.16 | 0.01 0.00 -0.02 | 0.04 0.00", "C4 | -0.41 2.29 -1.16 | 0.00 -0.01 -0.02 | 0.04 0.00", "C5 | -0.07 0.07 -0.34 | -0.01 0.01 0.00 | 0.01 0.00", "C6 | 2.31 -2.31 -0.18 | -0.01 0.01 0.01 | 0.00 0.00", "C7 | 0.27 -2.31 1.86 | 0.00 0.00 0.00 | 0.00 0.00", "C8 | 2.31 -0.27 1.86 | 0.00 0.00 0.00 | 0.00 0.00", "C9 | -0.48 0.48 1.15 | -0.01 0.01 0.00 | 0.04 0.00", "C10 | -2.33 2.33 1.03 | 0.01 -0.01 0.01 | 0.05 0.00", "C11 | 3.11 -1.33 -0.96 | 0.00 0.00 0.00 | 0.00 0.00", "C12 | 1.33 -3.11 -0.96 | 0.00 0.00 0.00 | 0.00 0.00", "C13 | -1.38 3.21 1.82 | -0.01 0.00 0.00 | 0.04 0.00"]}, "curves_in_HSE06": {"columns": "x | Q in u½Å | the cell's energy in eV above its own minimum, of Mg_C–C_i(-1) | of Mg_C–C_i(-2). Brackets mark a point that the curve leaves out, as one charge's electrons are changing their state there or before it, and a dash one that wasn't obtained.", "points": ["-5.87 | -1.88 | 2.596 | 3.457", "-4.29 | -1.37 | 1.397 | 2.071", "-2.79 | -0.89 | 0.597 | 1.076", "-1.34 | -0.43 | 0.139 | 0.414", "0.00 | 0.00 | 0.000 | 0.076", "0.25 | 0.08 | 0.005 | 0.043", "0.50 | 0.16 | 0.019 | 0.019", "0.75 | 0.24 | 0.044 | 0.005", "1.00 | 0.32 | 0.078 | 0.000", "2.35 | 0.75 | 0.435 | 0.142", "3.78 | 1.21 | 1.130 | 0.604", "5.21 | 1.67 | 2.170 | 1.404", "6.71 | 2.15 | 3.623 | 2.605"]}, "host_crystal": {"primitive_cell_Å": ["0.0000 1.7799 -1.7799", "-1.7799 -1.7799 0.0000", "0.0000 1.7799 1.7799"], "supercell_matrix": [[-3, 0, 3], [-3, 0, -3], [-3, -6, -3]], "nearest_image_Å": 10.7, "means_over_directions_in_r²SCAN": {"optical_permittivity": 5.78, "static_permittivity": 5.78}, "masses_of_one_band_and_valley_in_HSE06": {"electron": {"density_of_states": 0.48, "harmonic_mean": 0.37}, "hole": {"density_of_states": 0.61, "harmonic_mean": 0.33}}}, "run_times": ["HSE06 relaxation and search for lower electronic states in our DFT code, 3 runs (217 atoms): 23 to 24 s each on one H100.", "HSE06 in our DFT code: both charges' relaxations, the points of both curves, and the searches for lower electronic states (217 atoms): 166 s on one H100.", "HSE06 relaxation of the perfect supercell, and band edges in the primitive cell, in our DFT code (216 atoms): 9 s on one H200.", "HSE06 electron–phonon couplings with the band edges in our DFT code (217 atoms): 131 s on one H100.", "DD-r²SCAN in our DFT code: both charges' relaxations, the points of both curves, and the searches for lower electronic states (217 atoms): 168 s on one H100.", "DD-r²SCAN relaxation of the perfect supercell, and band edges in the primitive cell, in our DFT code (216 atoms): 15 s on one H200.", "HISS in our DFT code: both charges' relaxations, the points of both curves, and the searches for lower electronic states (217 atoms): 183 s on one H100.", "HISS relaxation of the perfect supercell, and band edges in the primitive cell, in our DFT code (216 atoms): 27 s on one H200.", "r²SCAN in our DFT code: both charges' relaxations, the points of both curves, and the searches for lower electronic states (217 atoms): 857 s on 32 vCPUs (Intel Xeon 6975P-C).", "r²SCAN relaxation of the perfect supercell, and band edges in the primitive cell, in our DFT code (216 atoms): 27 s on 32 vCPUs (Intel Xeon)."]}